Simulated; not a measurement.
{"formula": "Sr3Al2Ge4", "space_group": "C2/m", "property": "relaxed structure and formation energy", "method": {"name": "r²SCAN", "program": "dft", "known_error": "On alloys and other crystals with few anions or none in our tests, it missed measured formation enthalpies by 0.05 eV per atom and volumes by 1.5% on average. Its competing phases and elements may have used any of our builds. Put on one zero, their energies agreed within 0.13 meV per atom in nine of ten, but about one magnetic run in fifty ended in another state."}, "notes": ["The hull is built from a list of measured and predicted phases of these elements, in the same method. Most of those were relaxed by a learned potential and then loosely by DFT, which in a few left the potential's cell as it was.", "The states at the Fermi level are averaged over about 0.1 eV.", "A label such as Sr1 counts that element's sites, in the structure's order.", "A crystal with this formula and space group has been made, but this one began from another, predicted structure, and needn't have the same arrangement of atoms.", "The formation energy is relative to fcc Sr (ferromagnetic in r²SCAN, unlike the real metal; the moments lower that metal by about 8 meV per Sr atom), fcc Al and diamond Ge."], "structure": {"cell": {"a": 12.047, "b": 4.321, "c": 8.817, "beta": 96.31}, "sites": [["Sr", "2a", 0, 0, 0], ["Sr", "4i", 0.3357, 0, 0.3298], ["Al", "4i", 0.3895, 0, 0.7252], ["Ge", "4i", 0.0644, 0, 0.3922], ["Ge", "4i", 0.2928, 0, 0.9584]], "relaxed_in": "r²SCAN", "before_relaxation": {"source": "a calculated one from the Alexandria database", "space_group": "C2/m", "cell": {"a": 12.105, "b": 4.341, "c": 8.891, "beta": 96.54}, "sites": [["Sr", "2a", 0, 0, 0], ["Sr", "4i", 0.3359, 0, 0.3318], ["Al", "4i", 0.3861, 0, 0.7235], ["Ge", "4i", 0.0633, 0, 0.3908], ["Ge", "4i", 0.2979, 0, 0.9643]]}}, "values": {"formation_energy_eV_per_atom": -0.517, "energy_above_hull_meV_per_atom": 76, "cohesive_energy_eV_per_atom": 3.64, "band_gap_eV": 0.0, "states_at_fermi_level_per_eV_per_atom": 0.39, "unenhanced_sommerfeld_coefficient_mJ_per_K2_per_mol_of_atoms": 0.91, "density_g_per_cm3": 4.42, "volume_Å3_per_atom": 25.34, "magnetic_order": "none", "dimensions_of_bonding": 3, "is_polar": false, "nearest_neighbours_Å": {"Al–Ge": 2.47, "Sr–Ge": 3.26}, "neighbours": {"Sr1": "8 Ge (4 at 3.29, 2 at 3.46 and 2 at 3.59 Å) and 4 Al at 3.41 Å", "Sr2": "8 Ge at 3.26 to 3.56 Å and 4 Al (1 at 3.40, 2 at 3.46 and 1 at 3.48 Å)", "Al": "3 Ge (1 at 2.47 and 2 at 2.48 Å) and 6 Sr at 3.40 to 3.48 Å", "Ge1": "2 Al at 2.48 Å, 1 Ge at 2.58 Å and 6 Sr at 3.37 to 3.50 Å", "Ge2": "1 Al at 2.47 Å, 2 Ge at 2.54 Å and 6 Sr at 3.26 to 3.59 Å"}, "lowest_mixture_of_other_formulas": [{"formula": "SrAl2Ge2", "space_group": "P-3m1", "share_of_atoms": 0.556, "formation_energy_eV_per_atom": -0.489, "structure_is_from": "the Materials Project"}, {"formula": "SrGe", "space_group": "Cmcm", "share_of_atoms": 0.444, "formation_energy_eV_per_atom": -0.721, "structure_is_from": "the Materials Project"}], "energy_above_that_mixture_meV_per_atom": 76}, "notes_on_the_results": {"notes": ["DFT reaches this structure both by itself and after a learned potential has taken the relaxation's first steps. No distortion of lower symmetry was looked for, except any that an order of spins or orbitals brings, so the crystal may be unstable against one.", "Another structure of this formula, one from the Materials Project in space group C2/m too but with its atoms arranged differently, lies 76 meV per atom below the crystal. That structure has a formation energy of −0.593 eV per atom and 24.6 Å³ per atom, and is listed with 9 atoms in its primitive cell. On its own mesh of k-points, that structure's gap is 0.3 eV in r²SCAN (a full calculation, which looks between those k-points, may find it up to 1 eV narrower, or closed).", "No moments survive from a start with parallel spins."]}, "run_times": {"relaxation_and_ground_state": ["The learned potential PET-MAD, first guess at the structure, which DFT may not use (9 atoms): 10 s on 4 vCPUs (AMD EPYC).", "r²SCAN single point, 3 runs (9 atoms): from 11 s (162 k-points, light settings) to 13 s (48 k-points, spin-polarised) on 4 vCPUs (AMD EPYC), summing to 36 s.", "r²SCAN single point, 2 runs (9 atoms): 7 s (384 k-points) and 8 s (162 k-points, spin-polarised, light settings) on 16 vCPUs (AMD EPYC).", "r²SCAN relaxation, 2 runs (9 atoms): 7 s (72 k-points, 4 steps) and 14 s (200 k-points, 6 steps) on 16 vCPUs.", "r²SCAN single point with band energies (9 atoms, 200 k-points, bands at 264 k-points): 12 s on 16 vCPUs (AMD EPYC).", "Together these used 16 vCPU-minutes."]}}